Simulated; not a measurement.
{"formula": "EuCu5", "space_group": "P6/mmm", "property": "magnetic ordering temperature, exchange couplings and magnons", "method": {"name": "r²SCAN+U (U = 5.4 eV on Eu) linear response, with a classical Monte Carlo", "program": "The DFT code and UppASD 6.0.2"}, "notes": ["The spins are turned slightly, with all the electrons free to relax, and the energy is mapped on E = −Σ J e·e over pairs of unit vectors, so a positive J favours parallel spins.", "The Curie–Weiss temperature is much rougher than an ordering temperature, and can have the wrong sign where couplings compete.", "A coupling's neighbours are the number of such pairs that an atom of its first site has, on average.", "The remaining notes are on the crystal's structure and ground state.", "r²SCAN puts Eu's filled 4f levels too high, which narrows the gap of a compound of divalent Eu or closes it, and its volume can be 5% too small. It also binds trivalent Eu too weakly, by about 0.6 eV for each Eu atom beyond its usual error, in our test against measurement.", "r²SCAN can choose the wrong magnetic order in a metal."], "structure": {"cell": {"a": 5.113, "c": 4.014}, "sites": [["Eu", "1a", 0, 0, 0], ["Cu", "2c", "1/3", "2/3", 0], ["Cu", "3g", 0.5, 0, 0.5]], "relaxed_in": "r²SCAN", "starting_structure": "a calculated one from the Materials Project"}, "values": {"curie_temperature_K": 87, "mean_field_temperature_K": 96, "curie_weiss_temperature_K": 96, "model_keeps_the_order": true, "magnon_bandwidth_meV": 8.5, "spin_wave_stiffness_meV_Å2": 44, "exchange_stiffness_pJ_per_m": 1.5, "mean_spins_with_what_they_induce_μB": {"Eu": 7.42}, "chief_couplings": [{"pair": "Eu–Eu", "distance_Å": 4.01, "neighbours": 2, "J_meV": 1.52}, {"pair": "Eu–Eu", "distance_Å": 5.11, "neighbours": 6, "J_meV": 0.86}, {"pair": "Eu–Eu", "distance_Å": 6.5, "neighbours": 12, "J_meV": 0.71}, {"pair": "Eu–Eu", "distance_Å": 8.03, "neighbours": 2, "J_meV": -0.27}, {"pair": "Eu–Eu", "distance_Å": 8.86, "neighbours": 6, "J_meV": 0.54}, {"pair": "Eu–Eu", "distance_Å": 10.23, "neighbours": 6, "J_meV": 0.3}, {"pair": "Eu–Eu", "distance_Å": 13.53, "neighbours": 12, "J_meV": 0.16}]}, "measured": ["The measured magnetic order is ferromagnetic, at low temperature (quoted by Matsuda et al., Philosophical Magazine, 2020).", "The measured Curie temperature is 57 K (quoted by Matsuda et al., Philosophical Magazine, 2020).", "A real order can be non-collinear, or repeat over a longer distance than any of the few arrangements that are calculated."], "ground_state": {"method": "r²SCAN", "program": "dft", "energy_above_hull_meV_per_atom": 0, "magnetic_order": "ferromagnetic"}, "notes_on_the_results": {"notes": ["Europium's couplings are weak, so they can be sensitive to the PAW data, to the U, and to the orbitals on which that acts, which here are orthogonalised pseudo-atomic ones.", "In this calculation it is a metal.", "All of one atom's couplings add up to: Eu +24.7 meV. The model fades them out between 12 and 24 Å, and each sum is of the faded ones, though the chief couplings are given whole.", "In the model this order is stable against every small turn, so no spiral, canting or other order lies lower.", "The magnons are from linear spin-wave theory without anisotropy. Their stiffness is the geometric mean of three principal values that run from 7.1 to 110 meV Å². The higher magnons would be broadened by the electrons' spin flips.", "The response is on a k-mesh of 1,200 points, with a smearing of 0.1 eV.", "A metal's distant couplings converge slowly. In our test on 142 metals of up to 16 atoms, by the force theorem, a k-mesh 1.5 times as fine, with the couplings faded out by 36 Å, changed the mean-field temperature by a median 1%. It changed those stiffnesses and magnon speeds that we would give as values by a median 3%, and one in ten by over 14%, and it reversed the order's stability against small turns in 9 of the metals."]}, "run_times": {"this_property": ["r²SCAN+U single point (6 atoms, 189 k-points, spin-polarised, light settings): 6 s on 4 vCPUs (AMD EPYC).", "r²SCAN+U single point with exchange couplings (6 atoms, 1,200 k-points, spin-polarised): 5.5 min on 4 vCPUs (Intel Xeon).", "UppASD, classical Heisenberg Monte Carlo temperature scan with the model's ground state and spin waves (1 spin and 323 couplings per cell, supercells of some thousands of spins): 5.0 min on 2 vCPUs (AMD EPYC).", "Together these used 32 vCPU-minutes."]}}